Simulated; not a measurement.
{"material": "Ni(111) on Pd₂Si(10−11) (Fe₂P structure)", "family": "metal films on ceramics with which they would react", "design": {"metal": "Ni(111)", "substrate": "Pd2Si(10-11)"}, "interface": "Ni(111) on Pd₂Si(10−11) (Fe₂P structure)", "metal_structure": "fcc", "model": "A clean film on a clean face, at 0 K. It is strained to a common cell with at least six of its atoms to a layer, and never to a smaller one or a multiple of that, even where the two lattices match, so it usually meets the face at many different sites. The work of adhesion is the work to part them, or twice the metal's surface energy if that is less. The contact angle follows from it by the Young–Dupré equation.", "method": "r²SCAN+rVV10 with PAW at 450 eV, in the DFT code. The learned potential PET-MAD searched for the face's reconstruction and the film's placing, and DFT relaxed the lowest that it found, with the ceramic's lower half held and the film's outer layers rigid. There is no dipole correction. Each material's crystal and surface energy, and an insulator's band edges, were calculated once beforehand, and aren't among this design's timed runs.", "check_against_measurements": {"summary": "This method failed its check. On 45 pairs that would react, changes in the work of adhesion were 1.3 J/m² from those of liquid drops, mostly read at second hand, where 0.45 was allowed and predicting none gives 0.94. Under half of the large changes had the right sign. The drops' works were divided by 0.78, for temperature. A real drop lies on the products of its reaction, while this film lies on the unreacted crystal. The angle was not scored, and the height and any barrier are unchecked.", "properties": {}}, "warnings": ["The pair was screened for reactions by a potential with no spin, which can miss this metal's."], "work_of_adhesion_J_per_m2": 3.14, "work_to_part_J_per_m2": 3.14, "work_to_part_before_sides_relax_J_per_m2": 3.69, "work_to_part_by_PET_MAD_J_per_m2": 2.9, "given_back_as_sides_relax_J_per_m2": {"film": 0.12, "ceramic": 0.43}, "contact_angle_degrees": 74, "metal_surface_energy_J_per_m2": 2.47, "ceramic_surface_energy_mean_of_both_faces_J_per_m2": 1.93, "first_layer_above_highest_ceramic_atom_angstrom": 1.89, "first_layer_to_nearest_ceramic_atom": {"Ni–Pd": {"least_angstrom": 2.43, "mean_angstrom": 2.68, "film_atoms": 17, "film_atoms_near_the_least": 13, "near_means_within_angstrom": 0.35}, "Ni–Si": {"least_angstrom": 2.21, "mean_angstrom": 2.74, "film_atoms": 17, "film_atoms_near_the_least": 9, "near_means_within_angstrom": 0.35}}, "in_the_top_angstrom_of_a_cell_of_the_bare_face": "2 Pd and 2 Si", "area_angstrom2": 85.1, "film_principal_strains": [0.0039, -0.0414], "angle_as_laid_between_film_shortest_in_plane_bond_and_face_shortest_repeat_degrees": 18.8, "k_mesh": [4, 2, 1], "crystals": ["Pd₂Si is indexed in P-62m, with a = 6.460 Å, c = 3.479 Å, as DFT relaxed it. It started from the Crystallography Open Database's entry 9017376, which PET-MAD relaxed first."], "structure_relaxed_by_PET_MAD": {"cell_angstrom": [[2.844, 5.801, 0.0], [-11.831, 5.801, 0.0], [0.0, 0.0, 26.849]], "elements": ["Pd", "Pd", "Pd", "Pd", "Pd", "Pd", "Si", "Si", "Pd", "Pd", "Si", "Si", "Si", "Si", "Pd", "Pd", "Pd", "Pd", "Pd", "Pd", "Pd", "Pd", "Pd", "Pd", "Si", "Si", "Pd", "Pd", "Si", "Si", "Si", "Si", "Pd", "Pd", "Pd", "Pd", "Pd", "Pd", "Pd", "Pd", "Pd", "Pd", "Si", "Si", "Pd", "Pd", "Si", "Si", "Si", "Si", "Pd", "Pd", "Pd", "Pd", "Ni", "Ni", "Ni", "Ni", "Ni", "Ni", "Ni", "Ni", "Ni", "Ni", "Ni", "Ni", "Ni", "Ni", "Ni", "Ni", "Ni", "Ni", "Ni", "Ni", "Ni", "Ni", "Ni", "Ni", "Ni", "Ni", "Ni", "Ni", "Ni", "Ni", "Ni", "Ni", "Ni", "Ni", "Ni", "Ni", "Ni", "Ni", "Ni", "Ni", "Ni", "Ni", "Ni", "Ni", "Ni", "Ni", "Ni", "Ni", "Ni", "Ni", "Ni", "Ni", "Ni", "Ni", "Ni", "Ni", "Ni", "Ni", "Ni", "Ni", "Ni", "Ni", "Ni", "Ni", "Ni", "Ni", "Ni", "Ni"], "positions_angstrom": [[-0.403, 5.443, 5.5], [-7.74, 5.443, 5.5], [-2.739, 7.077, 5.825], [-10.076, 7.077, 5.825], [-1.003, 1.415, 6.166], [-5.497, 7.215, 6.166], [0.307, 3.374, 6.376], [-4.186, 9.175, 6.376], [-2.171, 3.888, 6.878], [-6.664, 9.688, 6.878], [-3.288, 1.673, 6.707], [-7.781, 7.474, 6.707], [-4.084, 5.615, 7.255], [-11.421, 5.615, 7.255], [-4.877, 3.381, 7.457], [-9.37, 9.181, 7.457], [0.723, 5.467, 8.05], [-6.614, 5.467, 8.05], [-1.99, 6.292, 8.306], [-9.328, 6.292, 8.306], [0.163, 2.124, 8.591], [-4.33, 7.925, 8.591], [-2.618, 2.236, 9.062], [-7.111, 8.036, 9.062], [-1.279, 4.225, 9.264], [-8.616, 4.225, 9.264], [-3.898, 4.66, 9.736], [-8.415, 10.478, 9.731], [-4.93, 2.475, 9.864], [-9.439, 8.282, 9.87], [-1.338, 0.511, 10.27], [-5.804, 6.319, 10.239], [0.697, 4.083, 10.638], [-6.621, 4.103, 10.599], [-0.947, 6.35, 10.983], [-8.246, 6.406, 10.971], [-3.698, 7.066, 11.085], [-11.062, 7.069, 11.118], [-1.702, 2.486, 11.782], [-6.104, 8.413, 11.633], [-4.439, 3.141, 12.361], [-8.829, 8.978, 12.366], [-2.727, 4.73, 11.897], [-10.013, 4.804, 11.849], [1.957, 5.785, 12.915], [-5.326, 5.83, 12.886], [0.221, 2.281, 13.379], [-4.367, 8.153, 13.327], [-0.194, 7.064, 13.432], [-7.353, 7.222, 13.383], [-0.558, 4.555, 13.115], [-7.799, 4.651, 13.088], [-2.556, 6.494, 13.402], [-9.772, 6.533, 13.377], [-1.383, 7.135, 15.454], [1.015, 10.542, 15.348], [0.809, 8.159, 15.159], [-3.368, 8.373, 15.271], [-0.98, 11.802, 15.422], [-1.168, 9.472, 15.151], [-5.369, 9.663, 15.381], [-5.691, 7.33, 15.114], [-3.162, 10.736, 15.252], [-7.272, 11.039, 15.428], [-7.604, 8.719, 15.146], [-5.101, 12.081, 15.314], [-9.102, 12.536, 15.246], [-9.462, 10.154, 15.203], [-6.944, 13.618, 15.437], [-11.346, 11.541, 15.243], [-8.85, 14.979, 15.323], [-0.612, 8.191, 17.348], [-0.925, 5.768, 17.355], [1.587, 9.192, 17.327], [-2.561, 9.499, 17.295], [-2.87, 7.114, 17.362], [-0.348, 10.536, 17.341], [-4.498, 10.848, 17.34], [-4.797, 8.437, 17.325], [-2.306, 11.88, 17.34], [-6.416, 12.244, 17.37], [-6.72, 9.819, 17.363], [-4.192, 13.258, 17.274], [-8.342, 13.622, 17.355], [-8.651, 11.23, 17.344], [-8.924, 8.86, 17.337], [-10.552, 12.61, 17.284], [-10.84, 10.213, 17.324], [0.196, 9.24, 19.347], [-0.112, 6.851, 19.347], [-0.42, 4.463, 19.347], [-1.724, 10.604, 19.347], [-2.032, 8.216, 19.347], [-2.34, 5.828, 19.347], [-3.645, 11.969, 19.347], [-3.953, 9.581, 19.347], [-4.26, 7.192, 19.347], [-5.565, 13.334, 19.347], [-5.873, 10.946, 19.347], [-6.181, 8.557, 19.347], [-7.486, 14.699, 19.347], [-7.794, 12.31, 19.347], [-8.101, 9.922, 19.347], [-9.714, 13.675, 19.347], [-10.022, 11.287, 19.347], [-1.495, 6.965, 21.349], [1.042, 10.377, 21.349], [0.734, 7.989, 21.349], [-3.415, 8.33, 21.349], [-0.879, 11.742, 21.349], [-1.187, 9.353, 21.349], [-5.336, 9.695, 21.349], [-5.643, 7.306, 21.349], [-3.107, 10.718, 21.349], [-7.256, 11.059, 21.349], [-7.564, 8.671, 21.349], [-5.028, 12.083, 21.349], [-9.176, 12.424, 21.349], [-9.484, 10.036, 21.349], [-6.948, 13.448, 21.349], [-11.405, 11.401, 21.349], [-8.869, 14.813, 21.349]]}, "structure_relaxed_by_DFT": {"cell_angstrom": [[2.844, 5.801, 0.0], [-11.831, 5.801, 0.0], [0.0, 0.0, 26.849]], "elements": ["Pd", "Pd", "Pd", "Pd", "Pd", "Pd", "Si", "Si", "Pd", "Pd", "Si", "Si", "Si", "Si", "Pd", "Pd", "Pd", "Pd", "Pd", "Pd", "Pd", "Pd", "Pd", "Pd", "Si", "Si", "Pd", "Pd", "Si", "Si", "Si", "Si", "Pd", "Pd", "Pd", "Pd", "Pd", "Pd", "Pd", "Pd", "Pd", "Pd", "Si", "Si", "Pd", "Pd", "Si", "Si", "Si", "Si", "Pd", "Pd", "Pd", "Pd", "Ni", "Ni", "Ni", "Ni", "Ni", "Ni", "Ni", "Ni", "Ni", "Ni", "Ni", "Ni", "Ni", "Ni", "Ni", "Ni", "Ni", "Ni", "Ni", "Ni", "Ni", "Ni", "Ni", "Ni", "Ni", "Ni", "Ni", "Ni", "Ni", "Ni", "Ni", "Ni", "Ni", "Ni", "Ni", "Ni", "Ni", "Ni", "Ni", "Ni", "Ni", "Ni", "Ni", "Ni", "Ni", "Ni", "Ni", "Ni", "Ni", "Ni", "Ni", "Ni", "Ni", "Ni", "Ni", "Ni", "Ni", "Ni", "Ni", "Ni", "Ni", "Ni", "Ni", "Ni", "Ni", "Ni", "Ni", "Ni"], "positions_angstrom": [[-0.403, 5.443, 5.5], [-7.74, 5.443, 5.5], [-2.739, 7.077, 5.825], [-10.076, 7.077, 5.825], [-1.003, 1.415, 6.166], [-5.497, 7.215, 6.166], [0.307, 3.374, 6.376], [-4.186, 9.175, 6.376], [-2.171, 3.888, 6.878], [-6.664, 9.688, 6.878], [-3.288, 1.673, 6.707], [-7.781, 7.474, 6.707], [-4.084, 5.615, 7.255], [-11.421, 5.615, 7.255], [-4.877, 3.381, 7.457], [-9.37, 9.181, 7.457], [0.723, 5.467, 8.05], [-6.614, 5.467, 8.05], [-1.99, 6.292, 8.306], [-9.328, 6.292, 8.306], [0.163, 2.124, 8.591], [-4.33, 7.925, 8.591], [-2.618, 2.236, 9.062], [-7.111, 8.036, 9.062], [-1.279, 4.225, 9.264], [-8.616, 4.225, 9.264], [-3.907, 4.675, 9.725], [-8.421, 10.489, 9.723], [-4.942, 2.484, 9.816], [-9.452, 8.289, 9.83], [-1.31, 0.526, 10.242], [-5.786, 6.331, 10.219], [0.717, 4.107, 10.61], [-6.604, 4.122, 10.581], [-0.931, 6.348, 10.975], [-8.241, 6.397, 10.961], [-3.67, 7.07, 11.079], [-11.03, 7.072, 11.117], [-1.652, 2.496, 11.735], [-6.064, 8.408, 11.621], [-4.399, 3.149, 12.264], [-8.812, 8.983, 12.277], [-2.657, 4.731, 11.832], [-9.957, 4.791, 11.796], [1.977, 5.794, 12.94], [-5.278, 5.831, 12.924], [0.269, 2.272, 13.33], [-4.29, 8.136, 13.263], [-0.151, 7.096, 13.392], [-7.344, 7.226, 13.331], [-0.501, 4.547, 13.108], [-7.736, 4.64, 13.086], [-2.5, 6.479, 13.373], [-9.731, 6.51, 13.355], [-1.396, 7.115, 15.445], [1.019, 10.511, 15.32], [0.788, 8.13, 15.219], [-3.375, 8.384, 15.255], [-0.959, 11.802, 15.387], [-1.172, 9.458, 15.135], [-5.362, 9.694, 15.38], [-5.671, 7.359, 15.108], [-3.143, 10.754, 15.282], [-7.264, 11.054, 15.413], [-7.599, 8.722, 15.148], [-5.075, 12.099, 15.304], [-9.106, 12.531, 15.244], [-9.464, 10.148, 15.229], [-6.947, 13.602, 15.411], [-11.356, 11.522, 15.246], [-8.854, 14.949, 15.313], [-0.614, 8.18, 17.342], [-0.928, 5.766, 17.341], [1.587, 9.191, 17.326], [-2.556, 9.501, 17.287], [-2.873, 7.114, 17.349], [-0.344, 10.535, 17.313], [-4.49, 10.858, 17.339], [-4.792, 8.451, 17.312], [-2.286, 11.887, 17.329], [-6.412, 12.247, 17.354], [-6.717, 9.826, 17.348], [-4.181, 13.264, 17.27], [-8.341, 13.618, 17.338], [-8.641, 11.219, 17.333], [-8.928, 8.85, 17.324], [-10.544, 12.599, 17.286], [-10.844, 10.208, 17.314], [0.198, 9.248, 19.343], [-0.11, 6.86, 19.343], [-0.418, 4.471, 19.343], [-1.722, 10.613, 19.343], [-2.03, 8.224, 19.343], [-2.338, 5.836, 19.343], [-3.643, 11.978, 19.343], [-3.951, 9.589, 19.343], [-4.259, 7.201, 19.343], [-5.563, 13.342, 19.343], [-5.871, 10.954, 19.343], [-6.179, 8.566, 19.343], [-7.484, 14.707, 19.343], [-7.792, 12.319, 19.343], [-8.1, 9.93, 19.343], [-9.712, 13.684, 19.343], [-10.02, 11.295, 19.343], [-1.493, 6.973, 21.344], [1.043, 10.385, 21.344], [0.736, 7.997, 21.344], [-3.413, 8.338, 21.344], [-0.877, 11.75, 21.344], [-1.185, 9.362, 21.344], [-5.334, 9.703, 21.344], [-5.642, 7.314, 21.344], [-3.105, 10.727, 21.344], [-7.254, 11.068, 21.344], [-7.562, 8.679, 21.344], [-5.026, 12.092, 21.344], [-9.175, 12.433, 21.344], [-9.482, 10.044, 21.344], [-6.946, 13.456, 21.344], [-11.403, 11.409, 21.344], [-8.867, 14.821, 21.344]]}, "notes_on_the_results": {"warnings": ["By PET-MAD's energies of known phases, these two would react, by 0.06 eV an atom. This is their contact before any new phase has grown."]}, "run_times": ["search of a film's placings with PET-MAD (122 atoms): 82 s on 16 vCPUs (Intel Xeon).", "r²SCAN+rVV10 relaxation of a slab (122 atoms): 502 s on 60 vCPUs (Intel Xeon).", "r²SCAN+rVV10 relaxation of a slab, 4 runs (54 to 68 atoms): 60 to 577 s each on 16 vCPUs (AMD EPYC)."]}